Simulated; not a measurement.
{"material": "MgCl₂ on ZrS₂, parallel", "series": ["One layer on ZrS₂, parallel, on a common lattice: the upper layer changes", "MgCl₂ on one layer, parallel, on a common lattice: the lower layer changes"], "method": "Plane-wave PAW DFT in VASP, with static nuclei and a dipole correction, for a free-standing stack. It's relaxed in r²SCAN+rVV10 at 380 eV and 12×12 k-points, and again in each of rev-vdW-DF2, optB86b-vdW and LDA, on that method's own lattice. The layers are strained to one lattice, at which their tensions cancel, so there is no moiré. HSE06-D3(BJ) gives single points on the r²SCAN+rVV10 structures, at 350 eV and 9×9 k-points. Levels are generalised Kohn–Sham ones, on the mesh and the lines of symmetry, or for HSE06 on its mesh and at the main method's edges and valleys. Spin–orbit coupling is left out unless it's named, and starts with spin were tried in r²SCAN+rVV10. Each layer's type of structure is assumed, and it may never have been made in that form. The whole upper layer is shifted along the cell's long diagonal, and at each shift only its mean place in the plane is held. Each stacking keeps its symmetry, which in the hollows is threefold. Barriers and stresses are read from a Fourier series through those energies and slopes. Real bilayers switch by moving their walls, so the barrier gives no coercive field. The FFT grids are set by hand, so that compared runs share them, and VASP warns wherever one is under its accurate size.", "definitions": "In the eclipsed stacking the facing anions lie over each other, and the hollow ones are a third and two thirds of the cell's long diagonal from it. A stacking's letters are its planes' sites from the bottom, with capitals for the anions and a space between layers. Two layers are parallel if the sites run the same way from the first plane of each to its second. The binding energy is against the layers alone on the same lattice, per area of one interface, and a spacing is between the facing planes of atoms. The potential's step is the electrostatic potential in the vacuum above less that below, and so is positive where the dipole points up. An electron's vacuum level is that much higher below than above. The polarisation is the dipole per area, which is ε₀ times the step. The moved electrons are those that cross the middle of a gap as the layers are put together.", "known_errors": ["Against measurements, r²SCAN+rVV10's mean absolute error, as a share of their mean, is 16% for the steps of BN's and four dichalcogenides' parallel stacks of 2 to 6 layers (chiefly Wang et al., arXiv:2108.07659, and Cao et al., arXiv:2407.20303; 14 values, mostly too low; 18% in changes between like cases, with 13 of 16 the right way; mark met); 2.8% for a BN bilayer's steps up to 1.7 GPa (arXiv:2609.30491; 5 values, mostly too high; 13% in changes between like cases, with 10 of 10 the right way; mark met); 6% for the splittings at K between the layers of WSe₂ (2 values; 36% in changes between like cases, with 1 of 1 the right way; mark met); 7% for bilayers' shear modes (10 values, mostly too low; 29% in changes between like cases, with 4 of 4 the right way; mark met); 6% for their breathing modes (7 values, mostly too low; 48% in changes between like cases, with 5 of 5 the right way; mark met); 51% for a shear wall's width in WS₂ (Weston et al., arXiv:1911.12664, who don't define it; 1 value, too high; mark missed); 0.3% for hexagonal layers' lattice constants, against their bulk crystals' (11 values, mostly too high; 2.2% in changes between like cases, with 53 of 53 the right way; mark met); 1.6% for the distances between layers' middles, against their bulk crystals' (13 values, mostly too high; 3.4% in changes between like cases, with 67 of 67 the right way; mark met). The marks are our own, and were set beforehand.", "Barriers and binding energies weren't checked against measurements. In an early sample of these bilayers, the bridge's energy differs from the RPA's by 6% (40 cases, and 30% at worst) in r²SCAN+rVV10, and by 77% (40 cases, mostly above, and 124% at worst) in HSE06-D3(BJ). Neither the RPA nor HSE06-D3(BJ) has its own spacings, on which that energy depends steeply.", "The LDA has no long-range dispersion. Its binding energies in an early sample of bilayers differ from r²SCAN+rVV10's by 34% (144 cases, mostly below, and 50% at worst).", "In an early sample, Quantum ESPRESSO differs from VASP by 7% (47 cases, mostly below, and at worst −9.9 against +1.9 mV) in the step, and 11% (56 cases, mostly below, and 18% at worst) in the bridge's energy. Each such percentage is the sum of the differences' sizes over the sum of the values'. A later case can differ by more than the sample's worst.", "A Janus layer's own step differs between the codes through Quantum ESPRESSO's potentials, which were made for PBE. In one MoSSe layer its step is 11% under VASP's with PseudoDojo's and 5% over with SG15's, while harder potentials move VASP's by under 2%.", "Band edges and gaps weren't checked against measurements. These methods' gaps, HSE06's included, are usually under a free layer's quasiparticle gap."], "layers_from_the_bottom": [{"layer": "ZrS₂", "structure": "octahedral (T)", "r²SCAN+rVV10": {"own_lattice_constant_A": 3.677, "strain_percent": -0.63, "size_of_its_own_step_V": 0.0}}, {"layer": "MgCl₂", "structure": "octahedral (T)", "r²SCAN+rVV10": {"own_lattice_constant_A": 3.613, "strain_percent": 1.13, "size_of_its_own_step_V": 0.0}}], "symmetry": "The two hollow stackings aren't related by symmetry, so they can differ in energy, and their dipoles needn't be opposite.", "lattice_constant_A": {"r²SCAN+rVV10": 3.654, "rev-vdW-DF2": 3.65, "optB86b-vdW": 3.644, "LDA": 3.59}, "binding_energy_in_the_lower_hollow_meV_per_A2": {"r²SCAN+rVV10": 13.19, "LDA": 8.55}, "stackings": {"first hollow": {"sites": "AbC AbC", "spacing_A": {"r²SCAN+rVV10": 3.081, "rev-vdW-DF2": 3.032, "optB86b-vdW": 3.036, "LDA": 2.897}, "potential's_step_mV": {"r²SCAN+rVV10": 93.1, "rev-vdW-DF2": 107.5, "optB86b-vdW": 105.8, "LDA": 136.0, "HSE06-D3(BJ)": 68.9}, "upward_force_left_on_the_upper_layer_eV_per_A_per_cell": {"HSE06-D3(BJ)": -0.059}, "electrons_moved_up_1e12_per_cm2": {"r²SCAN+rVV10": [-2.29]}, "shear_mode_of_rigid_layers_per_cm": {"r²SCAN+rVV10": 20.3, "rev-vdW-DF2": 20.6, "optB86b-vdW": 20.7, "LDA": 21.8}, "breathing_mode_of_rigid_layers_per_cm": {"r²SCAN+rVV10": 41.1, "rev-vdW-DF2": 41.9, "optB86b-vdW": 42.1, "LDA": 43.5}, "gap_eV": {"r²SCAN+rVV10": 1.454, "rev-vdW-DF2": 1.082, "rev-vdW-DF2 with spin–orbit coupling": 1.038, "optB86b-vdW": 1.076, "LDA": 0.885, "HSE06": 1.941}, "valence_and_conduction_edges_against_the_vacuum_above_eV": {"r²SCAN+rVV10": [-6.68, -5.226], "rev-vdW-DF2": [-6.479, -5.397], "rev-vdW-DF2 with spin–orbit coupling": [-6.436, -5.397], "optB86b-vdW": [-6.441, -5.365], "LDA": [-6.34, -5.455], "HSE06": [-7.003, -5.061]}, "their_places": {"r²SCAN+rVV10": ["Γ, with 100% and 0% on the layers from the bottom", "M, with 100% and 0% on the layers from the bottom"], "rev-vdW-DF2 with spin–orbit coupling": ["Γ, with 100% and 0% on the layers from the bottom", "M, with 100% and 0% on the layers from the bottom"], "HSE06": ["Γ, with 100% and 0% on the layers from the bottom", "M, with 100% and 0% on the layers from the bottom"]}}, "second hollow": {"sites": "AbC BcA", "energy_over_the_first_hollow_meV_per_cell": {"r²SCAN+rVV10": 7.24, "rev-vdW-DF2": 10.13, "optB86b-vdW": 9.73, "LDA": 12.73, "HSE06-D3(BJ)": 11.34}, "spacing_A": {"r²SCAN+rVV10": 3.153, "rev-vdW-DF2": 3.113, "optB86b-vdW": 3.113, "LDA": 3.0}, "potential's_step_mV": {"r²SCAN+rVV10": 57.9, "rev-vdW-DF2": 66.7, "optB86b-vdW": 66.2, "LDA": 71.3, "HSE06-D3(BJ)": 40.1}, "upward_force_left_on_the_upper_layer_eV_per_A_per_cell": {"HSE06-D3(BJ)": -0.059}, "electrons_moved_up_1e12_per_cm2": {"r²SCAN+rVV10": [-1.53]}, "shear_mode_of_rigid_layers_per_cm": {"r²SCAN+rVV10": 16.7, "rev-vdW-DF2": 15.9, "optB86b-vdW": 16.3, "LDA": 15.4}, "breathing_mode_of_rigid_layers_per_cm": {"r²SCAN+rVV10": 40.1, "rev-vdW-DF2": 40.9, "optB86b-vdW": 41.2, "LDA": 41.2}, "gap_eV": {"r²SCAN+rVV10": 1.45, "rev-vdW-DF2": 1.078, "rev-vdW-DF2 with spin–orbit coupling": 1.034, "optB86b-vdW": 1.072, "LDA": 0.878, "HSE06": 1.938}, "valence_and_conduction_edges_against_the_vacuum_above_eV": {"r²SCAN+rVV10": [-6.708, -5.258], "rev-vdW-DF2": [-6.511, -5.433], "rev-vdW-DF2 with spin–orbit coupling": [-6.467, -5.433], "optB86b-vdW": [-6.472, -5.4], "LDA": [-6.39, -5.513], "HSE06": [-7.025, -5.087]}, "their_places": {"r²SCAN+rVV10": ["Γ, with 100% and 0% on the layers from the bottom", "M, with 100% and 0% on the layers from the bottom"], "rev-vdW-DF2 with spin–orbit coupling": ["Γ, with 100% and 0% on the layers from the bottom", "M, with 100% and 0% on the layers from the bottom"], "HSE06": ["Γ, with 100% and 0% on the layers from the bottom", "M, with 100% and 0% on the layers from the bottom"]}}, "bridge": {"sites": "midway between the hollows", "energy_over_the_first_hollow_meV_per_cell": {"r²SCAN+rVV10": 14.47, "LDA": 16.46, "HSE06-D3(BJ)": 20.06}, "spacing_A": {"r²SCAN+rVV10": 3.207, "LDA": 3.05}, "potential's_step_mV": {"r²SCAN+rVV10": 81.1, "LDA": 115.5, "HSE06-D3(BJ)": 59.7}, "upward_force_left_on_the_upper_layer_eV_per_A_per_cell": {"HSE06-D3(BJ)": -0.056}}, "eclipsed": {"sites": "AbC CaB", "energy_over_the_first_hollow_meV_per_cell": {"r²SCAN+rVV10": 56.51, "rev-vdW-DF2": 56.4, "optB86b-vdW": 58.95, "LDA": 47.99, "HSE06-D3(BJ)": 78.56}, "spacing_A": {"r²SCAN+rVV10": 3.657, "rev-vdW-DF2": 3.579, "optB86b-vdW": 3.575, "LDA": 3.497}, "potential's_step_mV": {"r²SCAN+rVV10": 90.3, "rev-vdW-DF2": 119.3, "optB86b-vdW": 119.5, "LDA": 140.7, "HSE06-D3(BJ)": 73.3}, "upward_force_left_on_the_upper_layer_eV_per_A_per_cell": {"HSE06-D3(BJ)": -0.054}}}, "sliding_between_the_hollows": {"change_in_the_step_from_the_first_to_the_second_mV": {"r²SCAN+rVV10": -35.2, "rev-vdW-DF2": -40.8, "optB86b-vdW": -39.6, "LDA": -64.7, "HSE06-D3(BJ)": -28.9}, "half_the_change_in_polarisation_pC_per_m": {"r²SCAN+rVV10": 0.156, "rev-vdW-DF2": 0.181, "optB86b-vdW": 0.175, "LDA": 0.287, "HSE06-D3(BJ)": 0.128}, "methods_agree_on_that_change's_sign": "yes", "methods_agree_on_the_lower_hollow": "yes", "barrier_from_the_lower_hollow_meV_per_cell": {"r²SCAN+rVV10": 14.69, "LDA": 17.25}, "barrier_from_the_lower_hollow_meV_per_A2": {"r²SCAN+rVV10": 1.271, "LDA": 1.545}, "barrier_from_the_higher_hollow_meV_per_cell": {"r²SCAN+rVV10": 7.44, "LDA": 4.52}, "largest_shear_stress_out_of_the_lower_hollow_MPa": {"r²SCAN+rVV10": 280.0, "rev-vdW-DF2": 298.0, "optB86b-vdW": 300.0, "LDA": 329.0}}, "r²SCAN+rVV10_along_the_long_diagonal": {"shift_from_the_eclipsed_stacking_A": [0.0, 1.055, 2.109, 2.637, 3.164, 3.692, 4.219, 5.274], "energy_meV_per_cell": [56.51, 36.16, 0.0, 7.56, 14.47, 12.02, 7.24, 37.08], "spacing_A": [3.657, 3.421, 3.081, 3.149, 3.207, 3.189, 3.153, 3.437], "potential's_step_mV": [90.3, 93.5, 93.1, 91.1, 81.1, 66.2, 57.9, 85.0]}, "r²SCAN+rVV10_structure_in_the_first_hollow": {"cell_A": [[3.1641, -1.8268, 0.0], [3.1641, 1.8268, 0.0], [0.0, 0.0, 23.0]], "fractional_positions": {"S": "0.0000 0.0000 0.3110; 0.6667 0.6667 0.4373", "Zr": "0.3333 0.3333 0.3742", "Cl": "0.0000 0.0000 0.5713; 0.6667 0.6667 0.6890", "Mg": "0.3333 0.3333 0.6301"}}, "run_times": ["r²SCAN+rVV10 relaxation in VASP, 15 runs (3 to 6 atoms): 38 to 379 s each on 8 vCPUs (AMD EPYC, Intel Xeon).", "r²SCAN+rVV10 relaxation in VASP, 6 runs (6 atoms): 266 to 489 s each on 16 vCPUs (AMD EPYC, Intel Xeon).", "r²SCAN+rVV10 single point and bands in VASP, 2 runs (6 atoms): 182 to 203 s each on 16 vCPUs (AMD EPYC, Intel Xeon).", "r²SCAN+rVV10 single points in VASP, 2 runs (6 atoms): 303 to 401 s each on 8 vCPUs (AMD EPYC).", "rev-vdW-DF2 relaxation in VASP, 18 runs (3 to 6 atoms): 31 to 573 s each on 8 vCPUs (AMD EPYC, Intel Xeon).", "rev-vdW-DF2 single point and bands in VASP, 2 runs (6 atoms): 114 to 141 s each on 8 vCPUs (AMD EPYC, Intel Xeon).", "rev-vdW-DF2 single point and bands with spin–orbit coupling in VASP, 2 runs (6 atoms): 267 to 419 s each on 16 vCPUs (AMD EPYC, Intel Xeon).", "rev-vdW-DF2 single points in VASP, 2 runs (6 atoms): 171 to 216 s each on 8 vCPUs (AMD EPYC, Intel Xeon).", "optB86b-vdW relaxation in VASP, 18 runs (3 to 6 atoms): 28 to 357 s each on 8 vCPUs (AMD EPYC, Intel Xeon).", "optB86b-vdW single point and bands in VASP, 2 runs (6 atoms): 106 to 133 s each on 8 vCPUs (AMD EPYC, Intel Xeon).", "optB86b-vdW single points in VASP, 2 runs (6 atoms): 196 to 218 s each on 8 vCPUs (AMD EPYC).", "LDA relaxation in VASP, 18 runs (3 to 6 atoms): 12 to 247 s each on 8 vCPUs (AMD EPYC, Intel Xeon).", "LDA single point and bands in VASP, 2 runs (6 atoms): 116 to 134 s each on 8 vCPUs (AMD EPYC).", "LDA single points in VASP, 2 runs (6 atoms): 143 to 170 s each on 8 vCPUs (AMD EPYC, Intel Xeon).", "HSE06-D3(BJ) single point in VASP, 4 runs (6 atoms): 447 to 1,438 s each on 32 vCPUs (AMD EPYC, Intel Xeon).", "r²SCAN+rVV10 single points with spin in VASP, 2 runs (6 atoms): 237 to 250 s each on 8 vCPUs (AMD EPYC).", "r²SCAN+rVV10 single points of the layers, together and alone, in VASP, 2 runs (6 atoms): 185 to 380 s each on 8 vCPUs (AMD EPYC)."]}